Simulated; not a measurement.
{"formula": "Rb3BaBi(P2O7)2", "space_group": "P2_1", "property": "relaxed structure and formation energy", "method": {"name": "r²SCAN", "program": "dft", "known_error": "On oxides and halides in our tests, it missed measured formation enthalpies by 0.07 eV per atom and volumes by 1% on average. Its competing phases and elements may have used any of our builds. Put on one zero, their energies agreed within 0.13 meV per atom in nine of ten, but about one magnetic run in fifty ended in another state."}, "notes": ["The values with spin–orbit coupling rest on a further run, with no atom moved. All the others leave it out. In our tests on four compounds of Pb, formation energies lay 0.12 eV per atom below measured enthalpies on average without the coupling, and 0.03 below with it.", "The hull is built from a list of measured and predicted phases of these elements, in the same method. Most of those were relaxed by a learned potential and then loosely by DFT, which in a few left the potential's cell as it was.", "Without spin–orbit coupling, which lowers free atoms of Tl, Pb, Bi and Po, the cohesive energy is too high.", "A label such as Rb1 counts that element's sites, in the structure's order.", "Our list of phases has no other structure of this formula, so none was compared.", "With spin–orbit coupling a gap in r²SCAN is usually too narrow, so it needn't be nearer the real one than the gap without."], "caution": "Some of these results are doubtful; see the notes after them.", "values": {"formation_energy_eV_per_atom": -2.494, "energy_above_hull_meV_per_atom": 0, "cohesive_energy_eV_per_atom": 5.1, "band_gap_eV": 5.44, "gap_is_direct": false, "least_direct_gap_eV": 5.49, "density_g_per_cm3": 4.08, "volume_Å3_per_atom": 16.81, "magnetic_order": "none", "formation_energy_with_spin_orbit_eV_per_atom": -2.471, "band_gap_with_spin_orbit_eV": 4.23, "least_direct_gap_with_spin_orbit_eV": 4.26, "dimensions_of_bonding": 3, "is_polar": true, "nearest_neighbours_Å": {"P–O": 1.5, "Bi–O": 2.21, "Ba–O": 2.62, "Rb–O": 2.78}, "neighbours": {"Rb1": "10 O (7 at 2.86 to 3.17 and 3 at 3.55 to 3.67 Å) [3 more O at 3.94 to 4.06 Å]", "Rb2": "9 O at 2.78 to 3.54 Å [1 more O at 3.67 Å]", "Rb3": "8 O at 2.90 to 3.39 Å [1 more O at 3.53 Å]", "Ba": "8 O at 2.62 to 2.98 Å", "Bi": "7 O (5 at 2.21 to 2.42 and 2 at 2.78 to 2.82 Å)", "P1, P2, P3 and P4": "4 O at 1.50 to 1.66 Å", "O1": "1 P at 1.50 Å and 4 Rb (3 at 2.90 to 3.19 and 1 at 3.67 Å)", "O2, O9 and O10": "1 P at 1.50 to 1.51 Å, 1 Ba at 2.62 to 2.71 Å and 2 Rb at 2.96 to 3.21 Å", "O3": "1 P at 1.51 Å, 1 Ba at 2.70 Å and 2 Rb at 2.78 and 3.39 Å", "O4": "2 P at 1.64 Å (128° apart) and 2 Rb at 2.92 and 3.32 Å", "O5": "1 P at 1.55 Å, 1 Bi at 2.39 Å (P–O–Bi 133°), 1 Rb at 2.86 Å and 1 Ba at 2.98 Å", "O6 and O13": "1 P at 1.52 to 1.55 Å, 1 Bi at 2.31 to 2.32 Å (P–O–Bi 103 to 124°) and 2 Rb at 3.17 to 3.54 Å", "O7": "2 P at 1.61 and 1.66 Å (130° apart) and 2 Rb at 2.90 and 3.01 Å", "O8": "1 P at 1.52 Å, 1 Bi at 2.78 Å, 1 Ba at 2.80 Å and 1 Rb at 2.98 Å", "O11": "1 P at 1.52 Å, 1 Bi at 2.82 Å, 2 Rb at 2.95 and 3.55 Å and 1 Ba at 2.97 Å", "O12": "1 P at 1.53 Å, 1 Bi at 2.21 Å (P–O–Bi 135°) and 2 Rb at 3.14 and 3.16 Å", "O14": "1 P at 1.54 Å, 1 Bi at 2.42 Å (P–O–Bi 134°) and 1 Ba at 2.79 Å"}, "shortest_distances_of_other_pairs_Å": {"Bi–P": 3.05, "Rb–P": 3.46}, "lowest_mixture_of_other_formulas": [{"formula": "RbPO3", "space_group": "P2_1/c", "share_of_atoms": 0.391, "formation_energy_eV_per_atom": -2.446, "structure_is_from": "the Materials Project"}, {"formula": "Rb3Bi5(PO4)6", "space_group": "C2/c", "share_of_atoms": 0.33, "formation_energy_eV_per_atom": -2.173, "structure_is_by_analogy": true}, {"formula": "RbBaPO4", "space_group": "Pnma", "share_of_atoms": 0.183, "formation_energy_eV_per_atom": -2.884, "structure_is_from": "the Materials Project"}, {"formula": "Ba2P2O7", "space_group": "Pnma", "share_of_atoms": 0.096, "formation_energy_eV_per_atom": -3.018, "structure_is_from": "the Materials Project"}], "energy_above_that_mixture_meV_per_atom": -4}, "measured": ["The calculation began from the structure of COD 4003690 (doi:10.1021/acs.chemmater.0c03383).", "Measured: volume 16.76 Å³/atom (273 K, diffraction)."], "structure": {"cell": {"a": 8.928, "b": 9.922, "c": 9.114, "beta": 106.67}, "sites": [["Rb", "2a", 0.0164, 0, 0.2389], ["Rb", "2a", 0.1852, 0.052, 0.7967], ["Rb", "2a", 0.3219, 0.661, 0.1907], ["Ba", "2a", 0.2552, 0.3268, 0.4782], ["Bi", "2a", 0.5014, 0.6379, 0.7731], ["P", "2a", 0.1265, 0.3092, 0.0889], ["P", "2a", 0.178, 0.7068, 0.5615], ["P", "2a", 0.368, 0.3694, 0.9334], ["P", "2a", 0.3807, 0.93, 0.5228], ["O", "2a", -0.0037, 0.7608, 0.0506], ["O", "2a", 0.0036, 0.6903, 0.5092], ["O", "2a", 0.0765, 0.4019, 0.1972], ["O", "2a", 0.2106, 0.8585, 0.507], ["O", "2a", 0.2285, 0.193, 0.1785], ["O", "2a", 0.2466, 0.7062, 0.7381], ["O", "2a", 0.248, 0.4073, 0.0293], ["O", "2a", 0.2721, 0.6087, 0.4948], ["O", "2a", 0.2743, 0.3526, 0.7686], ["O", "2a", 0.3578, 0.0752, 0.5603], ["O", "2a", 0.4175, 0.9098, 0.3714], ["O", "2a", 0.4497, 0.2386, 0.0016], ["O", "2a", 0.484, 0.4855, 0.9608], ["O", "2a", 0.4999, 0.3553, 0.3468]], "relaxed_in": "r²SCAN", "before_relaxation": {"source": "a measured one from the Crystallography Open Database", "space_group": "P2_1", "cell": {"a": 8.938, "b": 9.825, "c": 9.168, "beta": 106.75}, "sites": [["Rb", "2a", 0.0147, 0, 0.2394], ["Rb", "2a", 0.1823, 0.0356, 0.7984], ["Rb", "2a", 0.3235, 0.658, 0.1908], ["Ba", "2a", 0.2561, 0.324, 0.4851], ["Bi", "2a", 0.4977, 0.6403, 0.7726], ["P", "2a", 0.1284, 0.302, 0.0876], ["P", "2a", 0.1742, 0.7069, 0.5533], ["P", "2a", 0.3708, 0.3689, 0.9371], ["P", "2a", 0.3812, 0.9264, 0.5161], ["O", "2a", 0.001, 0.761, 0.0485], ["O", "2a", 0.0043, 0.6932, 0.5039], ["O", "2a", 0.0812, 0.3926, 0.1988], ["O", "2a", 0.2119, 0.8538, 0.497], ["O", "2a", 0.2311, 0.1818, 0.1664], ["O", "2a", 0.2416, 0.7115, 0.7281], ["O", "2a", 0.247, 0.4025, 0.0286], ["O", "2a", 0.2674, 0.6055, 0.4942], ["O", "2a", 0.2845, 0.3458, 0.7754], ["O", "2a", 0.3537, 0.0705, 0.5559], ["O", "2a", 0.4224, 0.9105, 0.3682], ["O", "2a", 0.4675, 0.2502, 0.0144], ["O", "2a", 0.4756, 0.4934, 0.9607], ["O", "2a", 0.4998, 0.3513, 0.3549]]}}, "notes_on_the_results": {"notes": ["DFT reaches this structure both by itself and after a learned potential has taken the relaxation's first steps. No distortion of lower symmetry was looked for, except any that an order of spins or orbitals brings, so the crystal may be unstable against one.", "Through its 8 O, Ba shares edges with 2 Bi and 2 P, and corners with 4 P. Through its 7 O, Bi shares edges with 2 Ba and 1 P, and corners with 5 P. Through its 4 O, each P shares edges with 0 to 1 Ba and 0 to 1 Bi, and corners with 0 to 2 Ba, 0 to 2 Bi and 1 P (P–O–P 128 to 130°). That count leaves out Rb.", "The formation energy is relative to bcc Rb, bcc Ba, rhombohedral Bi, black P (measured enthalpies usually start from red P or else from white P, which lies higher) and O₂ molecules.", "The relaxed crystal is itself among the listed phases, and the Materials Project or the COD lists a sample in its space group.", "No moments survive from a start with parallel spins.", "The band gap is indirect, from the zone-boundary point k = (0, 0, 0.5) to the zone-boundary point k = (0.5, 0, 0). The least direct gap lies at the zone-boundary point k = (0.5, 0, 0). Here k is in the reciprocal axes of the conventional cell.", "Its band edges weren't searched for again with spin–orbit coupling, so its gap with that may be too wide.", "Without spin–orbit coupling, a wide gap in r²SCAN of an oxide of Bi is typically within about 10% of the measured edge of absorption."]}, "run_times": {"relaxation_and_ground_state": ["The learned potential PET-MAD, first guess at the structure, which DFT may not use (46 atoms): 32 s on 4 vCPUs (AMD EPYC).", "r²SCAN single point, 3 runs (46 atoms): from 28 s (16 k-points, spin-polarised) to 47 s (48 k-points) on 16 vCPUs (AMD EPYC), summing to 1.7 min.", "r²SCAN single point (46 atoms, 8 k-points): 25 s on 4 vCPUs (AMD EPYC).", "r²SCAN relaxation, 2 runs (46 atoms): 28 s (8 k-points, 8 steps) and 35 s (16 k-points, 7 steps) on 16 vCPUs (AMD EPYC).", "r²SCAN single point with band energies, 3 runs (46 atoms, 16 k-points): from 23 s (bands at 10 k-points) to 72 s (bands at 61 k-points) on 16 vCPUs (AMD EPYC), summing to 2.5 min.", "r²SCAN+SOC single point with band energies (46 atoms, 8 k-points, bands at 12 k-points): 77 s on 16 vCPUs (AMD EPYC).", "Together these used 1.8 vCPU-hours."]}}